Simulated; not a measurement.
{"material": "amorphous Zr₀.₉Hf₀.₁O₁.₇₁N₀.₁₉ on AlGaAs₂", "family": "amorphous insulators on silicon, germanium and other cubic channels", "design": {"channel": "AlGaAs2", "host": "Zr", "guest": "Hf", "share": 0.1, "nitrogen": 0.1}, "what": "one periodic stack of amorphous Zr₀.₉Hf₀.₁O₁.₇₁N₀.₁₉ and AlGaAs₂(001), with two interfaces", "formula": "Al24Ga24Hf4Zr40As40N10O85", "method": "A stack is periodic, with two abrupt interfaces on AlGaAs₂(001), and has no native oxide, interlayer, hydrogen or fixed charge. Both of the channel's faces end in Al and Ga. The insulator has just enough extra anions to take the electrons of the faces' cut bonds. The channel is an unstrained, ordered cell of eight atoms, and not a random alloy. The insulator was melted and quenched between the faces by the learned potential PET-MAD, with every mass set to 25 u, under restraints that keep the channel whole, its back bonds free of anions, the anions apart and the film unpolarised. Then r²SCAN relaxed it for up to about eight steps at one k-point, with the channel's inner planes held, and lined up the two sides by the potentials at their atoms. The insulator's edges are medians over 6 cells of the glass alone, which PET-MAD quenched and r²SCAN relaxed. They are from PBE0 with 1/ε∞ of exact exchange, in one snapshot of PET-MAD's zero-point and 300 K vibrations. The channel's edges are HSE06's at r²SCAN's lattice, with the valence edge raised as spin–orbit coupling raises r²SCAN's. The code is our DFT code, but for the channel's lattice and spin–orbit shift and the glass's ε∞, which are VASP's.", "check_against_measurements": {"summary": "This method failed its check, against internal photoemission from one group on 12 channels and photoemission from seven groups on silicon. Between channels, a change in the insulator's conduction edge over the channel's valence edge was 0.68 eV off (root mean square), where 0.5 was allowed and predicting no change gives 0.70. A change of insulator was 0.69 eV off for electrons, against 0.64, and 0.87 for holes, against 0.92. Without silica, both were about twice as far off as predicting no change. Against internal photoemission, the conduction edges of insulators other than silica lay 0.5 eV too low on silicon, on average, and 0.5 eV too high on germanium. Barriers for holes were 0.7 eV too high on average, and Al₂O₃'s and HfO₂'s on silicon 0.9 to 2.3 eV too high. Nine of the alloy channels weren't compared, SiGe among them. The channel's gap, which the barrier for electrons subtracts, is unchecked, as are the density, the permittivity and the bonds.", "properties": {}}, "caveats": ["The potential feels no long-range field, and it sets where the ions near the interface end up, and so the interface's dipole. Melting eight pairs again in r²SCAN moved their mean barriers by up to 0.7 eV, and the standard errors leave that out.", "A stack has a gap if r²SCAN gives it over 0.3 eV at its one k-point. The others are averaged in, and the mean is unsound if they are the majority.", "By our own rule, a cell is partly crystallised if its cations' strongest Bragg peak is over half a perfect crystal's. Glassy ones have 0.15 to 0.4 of it, and some lie between.", "The hybrid's gaps of these glasses can miss those of real films by about 2 eV either way. Silica's is 9.9 eV against a measured 8.9 (Afanas'ev and Stesmans, 2000)."], "this_stack": {"electron_barrier_ev": 0.675, "hole_barrier_ev": 2.308, "r2scan_gap_at_one_k_point_ev": 2.113}, "mean_of_all_stacks": {"electron_barrier_ev": 0.636, "hole_barrier_ev": 2.348, "percent_with_a_gap": 100.0}, "partly_crystallised": false, "strongest_bragg_peak_of_the_cations": 0.32, "mean_atom_of_the_channel_faces": {"bonds_to_insulator_anions": 2.062, "bonds_to_insulator_cations": 0.062, "bonds_along_the_face": 0.0, "share_with_under_four_bonds": 0.062}, "largest_force_left_ev_angstrom": 0.09, "quench_ps": 14.4, "structure_from_learned_potential": {"lattice_angstrom": [[11.347, 0.0, 0.0], [0.0, 11.347, 0.0], [0.0, 0.0, 30.366]], "sites_fractional": [["Al", 0.9664, 0.9625, 0.4601], ["Ga", 0.2744, 0.2678, 0.4677], ["Al", 0.0068, 0.5398, 0.4721], ["Ga", 0.2472, 0.7403, 0.4604], ["Al", 0.5347, 0.044, 0.4722], ["Ga", 0.765, 0.2314, 0.4669], ["Al", 0.5605, 0.5556, 0.4798], ["Ga", 0.7603, 0.7632, 0.4582], ["As", 0.1263, 0.3864, 0.4271], ["As", 0.3872, 0.1328, 0.4215], ["As", 0.1289, 0.8773, 0.4179], ["As", 0.3941, 0.6186, 0.4245], ["As", 0.6396, 0.3868, 0.4302], ["As", 0.8804, 0.1182, 0.4148], ["As", 0.6172, 0.8878, 0.4217], ["As", 0.8822, 0.6309, 0.416], ["Al", 0.0079, 0.2559, 0.3752], ["Ga", 0.2567, 0.0067, 0.3741], ["Al", 0.0053, 0.7545, 0.3711], ["Ga", 0.2557, 0.5002, 0.3764], ["Al", 0.5105, 0.2625, 0.3764], ["Ga", 0.7469, 0.9995, 0.3719], ["Al", 0.5006, 0.753, 0.3748], ["Ga", 0.7531, 0.4999, 0.3747], ["As", 0.1246, 0.125, 0.327], ["As", 0.3754, 0.375, 0.327], ["As", 0.1246, 0.625, 0.327], ["As", 0.3754, 0.875, 0.327], ["As", 0.6246, 0.125, 0.327], ["As", 0.8754, 0.375, 0.327], ["As", 0.6246, 0.625, 0.327], ["As", 0.8754, 0.875, 0.327], ["Al", 0.0, 0.0, 0.2803], ["Ga", 0.25, 0.25, 0.2803], ["Al", 0.0, 0.5, 0.2803], ["Ga", 0.25, 0.75, 0.2803], ["Al", 0.5, 0.0, 0.2803], ["Ga", 0.75, 0.25, 0.2803], ["Al", 0.5, 0.5, 0.2803], ["Ga", 0.75, 0.75, 0.2803], ["As", 0.1246, 0.375, 0.2336], ["As", 0.3754, 0.125, 0.2336], ["As", 0.1246, 0.875, 0.2336], ["As", 0.3754, 0.625, 0.2336], ["As", 0.6246, 0.375, 0.2336], ["As", 0.8754, 0.125, 0.2336], ["As", 0.6246, 0.875, 0.2336], ["As", 0.8754, 0.625, 0.2336], ["Al", 0.0, 0.25, 0.1868], ["Ga", 0.25, 0.0, 0.1868], ["Al", 0.0, 0.75, 0.1868], ["Ga", 0.25, 0.5, 0.1868], ["Al", 0.5, 0.25, 0.1868], ["Ga", 0.75, 0.0, 0.1868], ["Al", 0.5, 0.75, 0.1868], ["Ga", 0.75, 0.5, 0.1868], ["As", 0.1246, 0.125, 0.1401], ["As", 0.3754, 0.375, 0.1401], ["As", 0.1246, 0.625, 0.1401], ["As", 0.3754, 0.875, 0.1401], ["As", 0.6246, 0.125, 0.1401], ["As", 0.8754, 0.375, 0.1401], ["As", 0.6246, 0.625, 0.1401], ["As", 0.8754, 0.875, 0.1401], ["Al", 0.0008, 0.0008, 0.0919], ["Ga", 0.2519, 0.252, 0.0938], ["Al", 0.9949, 0.5046, 0.0929], ["Ga", 0.2445, 0.7582, 0.0916], ["Al", 0.4987, 0.9995, 0.095], ["Ga", 0.7446, 0.256, 0.0906], ["Al", 0.4958, 0.5028, 0.0908], ["Ga", 0.7532, 0.7447, 0.0937], ["As", 0.1294, 0.3838, 0.0477], ["As", 0.3782, 0.1219, 0.049], ["As", 0.1101, 0.8671, 0.0432], ["As", 0.3809, 0.6443, 0.0411], ["As", 0.6147, 0.3788, 0.0415], ["As", 0.8822, 0.1386, 0.0432], ["As", 0.6193, 0.8724, 0.0484], ["As", 0.8819, 0.6357, 0.0454], ["Al", 0.0447, 0.2349, 0.9959], ["Ga", 0.2293, 0.0155, 0.0071], ["Al", 0.9794, 0.7724, 0.9784], ["Ga", 0.2218, 0.5504, 0.0014], ["Al", 0.4965, 0.2347, 0.9959], ["Ga", 0.7836, 0.9667, 0.0143], ["Al", 0.5389, 0.7358, 0.9919], ["Ga", 0.7426, 0.5219, 0.002], ["O", 0.3445, 0.2127, 0.6928], ["Zr", 0.6402, 0.1295, 0.5648], ["O", 0.0769, 0.8313, 0.5758], ["Zr", 0.7099, 0.9454, 0.6414], ["N", 0.1301, 0.0128, 0.6767], ["Zr", 0.3893, 0.876, 0.9031], ["O", 0.2544, 0.5208, 0.565], ["Zr", 0.1905, 0.8981, 0.628], ["O", 0.082, 0.6305, 0.9769], ["O", 0.0504, 0.8201, 0.8296], ["O", 0.0519, 0.7849, 0.6589], ["Zr", 0.0618, 0.4889, 0.8151], ["Zr", 0.3332, 0.1549, 0.5586], ["O", 0.5457, 0.2993, 0.6748], ["Zr", 0.6944, 0.3871, 0.6857], ["Zr", 0.3444, 0.5717, 0.7726], ["Hf", 0.5898, 0.1638, 0.8996], ["O", 0.7483, 0.1252, 0.6211], ["N", 0.2487, 0.7511, 0.8863], ["Zr", 0.9111, 0.7427, 0.7838], ["O", 0.0103, 0.0639, 0.8658], ["O", 0.298, 0.9699, 0.7696], ["Zr", 0.4046, 0.4207, 0.5654], ["O", 0.7576, 0.5429, 0.5887], ["Zr", 0.9066, 0.919, 0.5565], ["Zr", 0.6144, 0.6046, 0.8115], ["O", 0.4768, 0.0352, 0.882], ["Zr", 0.8414, 0.4, 0.5611], ["Zr", 0.7025, 0.6923, 0.6984], ["O", 0.2725, 0.7469, 0.7595], ["O", 0.0916, 0.5666, 0.6676], ["O", 0.938, 0.6241, 0.8314], ["Zr", 0.0279, 0.1866, 0.5376], ["O", 0.8898, 0.0962, 0.6954], ["O", 0.5499, 0.9982, 0.6149], ["O", 0.8894, 0.9011, 0.6285], ["O", 0.21, 0.6082, 0.8186], ["O", 0.6349, 0.4272, 0.8128], ["O", 0.0689, 0.3388, 0.9515], ["N", 0.5514, 0.182, 0.8068], ["Zr", 0.2794, 0.5675, 0.8821], ["O", 0.2763, 0.5011, 0.9455], ["Zr", 0.9642, 0.9306, 0.6906], ["N", 0.7808, 0.8689, 0.7088], ["O", 0.8037, 0.3501, 0.6367], ["O", 0.5198, 0.3113, 0.8836], ["O", 0.3779, 0.2778, 0.9642], ["O", 0.427, 0.4114, 0.7567], ["Zr", 0.9228, 0.6876, 0.6223], ["Hf", 0.133, 0.0156, 0.9182], ["O", 0.7533, 0.3062, 0.7398], ["O", 0.4841, 0.2114, 0.5918], ["Zr", 0.9329, 0.2165, 0.7467], ["O", 0.03, 0.8315, 0.7413], ["Hf", 0.2464, 0.3199, 0.9287], ["O", 0.2898, 0.7472, 0.6018], ["O", 0.4971, 0.6827, 0.7681], ["O", 0.2872, 0.9553, 0.9482], ["Zr", 0.909, 0.2041, 0.6366], ["O", 0.5971, 0.1588, 0.9632], ["O", 0.1182, 0.6402, 0.4885], ["O", 0.8679, 0.8634, 0.4857], ["Zr", 0.4285, 0.0418, 0.8153], ["O", 0.6344, 0.0561, 0.6939], ["O", 0.814, 0.8893, 0.8024], ["O", 0.4681, 0.0252, 0.5251], ["O", 0.7113, 0.7576, 0.6309], ["Zr", 0.1483, 0.1729, 0.8321], ["O", 0.6541, 0.1272, 0.4927], ["O", 0.9113, 0.4887, 0.5115], ["O", 0.839, 0.8537, 0.9773], ["O", 0.8891, 0.2533, 0.5079], ["Zr", 0.6773, 0.6805, 0.5676], ["O", 0.0365, 0.6067, 0.7523], ["N", 0.09, 0.5372, 0.8866], ["O", 0.8493, 0.7447, 0.5627], ["Zr", 0.0767, 0.4406, 0.7152], ["O", 0.2351, 0.9886, 0.8544], ["Zr", 0.2393, 0.0867, 0.7202], ["N", 0.0031, 0.3225, 0.5877], ["O", 0.0388, 0.5856, 0.587], ["O", 0.5102, 0.7371, 0.588], ["Zr", 0.4188, 0.8443, 0.7339], ["O", 0.6108, 0.5377, 0.6919], ["Zr", 0.4037, 0.8698, 0.5593], ["Zr", 0.7119, 0.9892, 0.7516], ["Zr", 0.173, 0.6889, 0.5513], ["Zr", 0.4919, 0.1204, 0.662], ["O", 0.522, 0.5214, 0.5339], ["Zr", 0.9895, 0.5002, 0.9437], ["Zr", 0.139, 0.4326, 0.6098], ["O", 0.1948, 0.1778, 0.5123], ["O", 0.5229, 0.7707, 0.6845], ["Zr", 0.7323, 0.7598, 0.9202], ["O", 0.5208, 0.8038, 0.9394], ["O", 0.4265, 0.4926, 0.6296], ["O", 0.3207, 0.1948, 0.8093], ["O", 0.0491, 0.8558, 0.9318], ["N", 0.8187, 0.118, 0.7871], ["O", 0.5434, 0.9444, 0.7696], ["O", 0.6707, 0.6803, 0.8662], ["Zr", 0.386, 0.3947, 0.6901], ["O", 0.9973, 0.2937, 0.6878], ["O", 0.8479, 0.6125, 0.676], ["Zr", 0.1408, 0.7055, 0.7092], ["O", 0.2958, 0.3827, 0.8681], ["O", 0.7605, 0.9173, 0.8924], ["O", 0.7027, 0.2912, 0.5547], ["O", 0.7348, 0.9634, 0.5636], ["O", 0.9727, 0.0863, 0.5887], ["O", 0.4115, 0.8554, 0.8349], ["O", 0.0985, 0.1462, 0.7631], ["Zr", 0.2319, 0.8295, 0.8207], ["Zr", 0.4105, 0.6741, 0.6463], ["N", 0.1172, 0.1063, 0.9753], ["O", 0.3849, 0.3091, 0.5121], ["O", 0.9633, 0.388, 0.766], ["O", 0.3952, 0.997, 0.6946], ["O", 0.212, 0.3856, 0.6701], ["O", 0.7467, 0.1742, 0.8678], ["O", 0.901, 0.6817, 0.9268], ["O", 0.6613, 0.6723, 0.4963], ["O", 0.748, 0.6598, 0.7671], ["O", 0.8285, 0.4551, 0.9563], ["O", 0.2066, 0.1752, 0.8954], ["O", 0.1966, 0.4433, 0.7634], ["O", 0.433, 0.5404, 0.8337], ["O", 0.2648, 0.3008, 0.5897], ["Hf", 0.7038, 0.2611, 0.8058], ["Zr", 0.8452, 0.023, 0.8491], ["N", 0.2966, 0.9992, 0.5892], ["Zr", 0.4407, 0.3396, 0.8251], ["O", 0.0627, 0.3183, 0.8372], ["O", 0.3339, 0.5798, 0.7019], ["N", 0.302, 0.7893, 0.5154], ["Zr", 0.0465, 0.719, 0.8845], ["O", 0.2867, 0.7976, 0.6788], ["O", 0.6588, 0.6496, 0.973], ["O", 0.004, 0.0208, 0.5109]]}, "structure_after_r2scan": {"lattice_angstrom": [[11.347, 0.0, 0.0], [0.0, 11.347, 0.0], [0.0, 0.0, 30.366]], "sites_fractional": [["Al", 0.9627, 0.9589, 0.4595], ["Ga", 0.267, 0.264, 0.4667], ["Al", 0.0003, 0.532, 0.4716], ["Ga", 0.2401, 0.7342, 0.4605], ["Al", 0.5263, 0.0398, 0.4721], ["Ga", 0.7571, 0.2272, 0.4677], ["Al", 0.5535, 0.5473, 0.4802], ["Ga", 0.754, 0.7586, 0.4588], ["As", 0.1211, 0.3825, 0.4265], ["As", 0.3817, 0.1301, 0.4211], ["As", 0.1262, 0.8738, 0.4182], ["As", 0.3896, 0.615, 0.425], ["As", 0.6355, 0.3832, 0.4303], ["As", 0.8754, 0.1165, 0.4157], ["As", 0.6133, 0.885, 0.4222], ["As", 0.8772, 0.6281, 0.4165], ["Al", 0.0039, 0.2524, 0.375], ["Ga", 0.2537, 0.0035, 0.3737], ["Al", 0.0021, 0.7514, 0.3714], ["Ga", 0.2527, 0.498, 0.376], ["Al", 0.5073, 0.2594, 0.3764], ["Ga", 0.7441, 0.9968, 0.372], ["Al", 0.4975, 0.75, 0.375], ["Ga", 0.75, 0.4972, 0.3746], ["As", 0.1246, 0.125, 0.327], ["As", 0.3754, 0.375, 0.327], ["As", 0.1246, 0.625, 0.327], ["As", 0.3754, 0.875, 0.327], ["As", 0.6246, 0.125, 0.327], ["As", 0.8754, 0.375, 0.327], ["As", 0.6246, 0.625, 0.327], ["As", 0.8754, 0.875, 0.327], ["Al", 0.0, 0.0, 0.2803], ["Ga", 0.25, 0.25, 0.2803], ["Al", 0.0, 0.5, 0.2803], ["Ga", 0.25, 0.75, 0.2803], ["Al", 0.5, 0.0, 0.2803], ["Ga", 0.75, 0.25, 0.2803], ["Al", 0.5, 0.5, 0.2803], ["Ga", 0.75, 0.75, 0.2803], ["As", 0.1246, 0.375, 0.2336], ["As", 0.3754, 0.125, 0.2336], ["As", 0.1246, 0.875, 0.2336], ["As", 0.3754, 0.625, 0.2336], ["As", 0.6246, 0.375, 0.2336], ["As", 0.8754, 0.125, 0.2336], ["As", 0.6246, 0.875, 0.2336], ["As", 0.8754, 0.625, 0.2336], ["Al", 0.0, 0.25, 0.1868], ["Ga", 0.25, 0.0, 0.1868], ["Al", 0.0, 0.75, 0.1868], ["Ga", 0.25, 0.5, 0.1868], ["Al", 0.5, 0.25, 0.1868], ["Ga", 0.75, 0.0, 0.1868], ["Al", 0.5, 0.75, 0.1868], ["Ga", 0.75, 0.5, 0.1868], ["As", 0.1246, 0.125, 0.1401], ["As", 0.3754, 0.375, 0.1401], ["As", 0.1246, 0.625, 0.1401], ["As", 0.3754, 0.875, 0.1401], ["As", 0.6246, 0.125, 0.1401], ["As", 0.8754, 0.375, 0.1401], ["As", 0.6246, 0.625, 0.1401], ["As", 0.8754, 0.875, 0.1401], ["Al", 0.0019, 0.9983, 0.0917], ["Ga", 0.2536, 0.2498, 0.0941], ["Al", 0.9959, 0.5028, 0.0929], ["Ga", 0.2457, 0.7552, 0.0918], ["Al", 0.4999, 0.9976, 0.095], ["Ga", 0.7456, 0.2535, 0.0909], ["Al", 0.4962, 0.5005, 0.0906], ["Ga", 0.7524, 0.7455, 0.0938], ["As", 0.1269, 0.377, 0.0478], ["As", 0.3768, 0.1175, 0.0492], ["As", 0.1088, 0.8603, 0.0437], ["As", 0.3786, 0.6386, 0.041], ["As", 0.6135, 0.372, 0.0418], ["As", 0.8801, 0.1324, 0.0427], ["As", 0.6171, 0.868, 0.0478], ["As", 0.8795, 0.6329, 0.0458], ["Al", 0.0421, 0.2243, 0.997], ["Ga", 0.231, 0.0058, 0.0077], ["Al", 0.9744, 0.7608, 0.9792], ["Ga", 0.2185, 0.5397, 0.0022], ["Al", 0.4988, 0.2246, 0.9964], ["Ga", 0.7808, 0.961, 0.0128], ["Al", 0.5372, 0.7279, 0.9926], ["Ga", 0.7412, 0.5141, 0.003], ["O", 0.3309, 0.1936, 0.6942], ["Zr", 0.633, 0.1278, 0.5649], ["O", 0.0615, 0.8181, 0.5747], ["Zr", 0.6977, 0.9355, 0.6399], ["N", 0.1171, 0.9953, 0.6778], ["Zr", 0.3847, 0.8612, 0.9031], ["O", 0.2513, 0.5122, 0.5663], ["Zr", 0.1777, 0.8865, 0.6275], ["O", 0.0783, 0.6195, 0.9777], ["O", 0.0471, 0.805, 0.8302], ["O", 0.0426, 0.7716, 0.6575], ["Zr", 0.0569, 0.4752, 0.8154], ["Zr", 0.3237, 0.144, 0.5567], ["O", 0.5296, 0.28, 0.6744], ["Zr", 0.6826, 0.3601, 0.6863], ["Zr", 0.3391, 0.5533, 0.7724], ["Hf", 0.592, 0.1414, 0.9012], ["O", 0.7376, 0.1184, 0.6223], ["N", 0.2457, 0.7338, 0.8872], ["Zr", 0.9021, 0.7231, 0.7841], ["O", 0.0092, 0.0483, 0.8667], ["O", 0.2901, 0.9517, 0.7712], ["Zr", 0.4029, 0.4057, 0.5657], ["O", 0.7636, 0.5412, 0.5906], ["Zr", 0.8962, 0.9131, 0.5547], ["Zr", 0.6084, 0.5878, 0.8113], ["O", 0.4761, 0.0184, 0.8819], ["Zr", 0.8379, 0.3934, 0.5618], ["Zr", 0.6962, 0.679, 0.6968], ["O", 0.2633, 0.7289, 0.7598], ["O", 0.0931, 0.5512, 0.6689], ["O", 0.9321, 0.609, 0.8327], ["Zr", 0.0209, 0.1795, 0.5377], ["O", 0.8804, 0.0805, 0.695], ["O", 0.5382, 0.9903, 0.6131], ["O", 0.8772, 0.8883, 0.627], ["O", 0.2076, 0.5883, 0.8191], ["O", 0.6305, 0.4102, 0.8117], ["O", 0.0655, 0.3265, 0.9523], ["N", 0.5499, 0.1609, 0.8038], ["Zr", 0.2753, 0.5509, 0.8829], ["O", 0.2713, 0.4868, 0.9467], ["Zr", 0.9492, 0.9114, 0.6897], ["N", 0.7643, 0.86, 0.707], ["O", 0.7978, 0.3399, 0.6382], ["O", 0.5292, 0.2881, 0.8814], ["O", 0.3817, 0.2642, 0.9631], ["O", 0.4195, 0.3915, 0.757], ["Zr", 0.9079, 0.6818, 0.6172], ["Hf", 0.1315, 0.0025, 0.9197], ["O", 0.7473, 0.2839, 0.7403], ["O", 0.4733, 0.2091, 0.5883], ["Zr", 0.9263, 0.1983, 0.7469], ["O", 0.0144, 0.813, 0.7405], ["Hf", 0.2448, 0.3035, 0.9303], ["O", 0.2776, 0.7406, 0.6015], ["O", 0.489, 0.6655, 0.7682], ["O", 0.2857, 0.9409, 0.9496], ["Zr", 0.9014, 0.1922, 0.637], ["O", 0.6002, 0.1449, 0.9648], ["O", 0.1127, 0.6313, 0.4883], ["O", 0.862, 0.8611, 0.4848], ["Zr", 0.4251, 0.0237, 0.8154], ["O", 0.6187, 0.0434, 0.6934], ["O", 0.8094, 0.8723, 0.8016], ["O", 0.4553, 0.0167, 0.5241], ["O", 0.6969, 0.7478, 0.6292], ["Zr", 0.1447, 0.1572, 0.8332], ["O", 0.6433, 0.1254, 0.4934], ["O", 0.9056, 0.4809, 0.5113], ["O", 0.8365, 0.8452, 0.9774], ["O", 0.8795, 0.2455, 0.5097], ["Zr", 0.6625, 0.6651, 0.5666], ["O", 0.0288, 0.5885, 0.753], ["N", 0.0873, 0.5246, 0.887], ["O", 0.8294, 0.7412, 0.5592], ["Zr", 0.0694, 0.424, 0.7157], ["O", 0.236, 0.9696, 0.8574], ["Zr", 0.2279, 0.0673, 0.7213], ["N", 0.9958, 0.3131, 0.5884], ["O", 0.0322, 0.5751, 0.5875], ["O", 0.4968, 0.7242, 0.5875], ["Zr", 0.4089, 0.8237, 0.7334], ["O", 0.6182, 0.5172, 0.6935], ["Zr", 0.3938, 0.8613, 0.5593], ["Zr", 0.6988, 0.9791, 0.7507], ["Zr", 0.1645, 0.6759, 0.5514], ["Zr", 0.4748, 0.1027, 0.6619], ["O", 0.5245, 0.5134, 0.536], ["Zr", 0.9874, 0.4878, 0.9451], ["Zr", 0.1342, 0.4218, 0.6098], ["O", 0.1872, 0.172, 0.5111], ["O", 0.5107, 0.7482, 0.6839], ["Zr", 0.7255, 0.746, 0.92], ["O", 0.5201, 0.7926, 0.9394], ["O", 0.4202, 0.4769, 0.6303], ["O", 0.319, 0.1777, 0.8118], ["O", 0.0473, 0.8423, 0.9332], ["N", 0.8142, 0.0999, 0.7876], ["O", 0.5337, 0.9255, 0.7684], ["O", 0.6665, 0.6626, 0.8664], ["Zr", 0.3738, 0.377, 0.6905], ["O", 0.9903, 0.2771, 0.6885], ["O", 0.8497, 0.6213, 0.6755], ["Zr", 0.1285, 0.6918, 0.7087], ["O", 0.3019, 0.3657, 0.8713], ["O", 0.7538, 0.9037, 0.8921], ["O", 0.6943, 0.2902, 0.5564], ["O", 0.7268, 0.9638, 0.5629], ["O", 0.9635, 0.0773, 0.5884], ["O", 0.4083, 0.8374, 0.8352], ["O", 0.0924, 0.1294, 0.7649], ["Zr", 0.2281, 0.8121, 0.8216], ["Zr", 0.3968, 0.6582, 0.6451], ["N", 0.1182, 0.0976, 0.9763], ["O", 0.3763, 0.3072, 0.5107], ["O", 0.9586, 0.3683, 0.7678], ["O", 0.3823, 0.9771, 0.6944], ["O", 0.2033, 0.3679, 0.6699], ["O", 0.7461, 0.1535, 0.8681], ["O", 0.8964, 0.6699, 0.9276], ["O", 0.6522, 0.6662, 0.4957], ["O", 0.7406, 0.6466, 0.7663], ["O", 0.8272, 0.4432, 0.9585], ["O", 0.2037, 0.1606, 0.8962], ["O", 0.1907, 0.4257, 0.7627], ["O", 0.4303, 0.5218, 0.8331], ["O", 0.2567, 0.2909, 0.5886], ["Hf", 0.6996, 0.2426, 0.8073], ["Zr", 0.8448, 0.0033, 0.8482], ["N", 0.286, 0.992, 0.5898], ["Zr", 0.439, 0.3224, 0.8255], ["O", 0.0671, 0.3061, 0.8387], ["O", 0.3315, 0.5617, 0.7024], ["N", 0.2925, 0.781, 0.5161], ["Zr", 0.0415, 0.7061, 0.8856], ["O", 0.2755, 0.7793, 0.6792], ["O", 0.6562, 0.6398, 0.9743], ["O", 0.9994, 0.0145, 0.5109]]}, "definitions": "The barrier for holes is the channel's valence edge less the insulator's, and that for electrons is the insulator's conduction edge less the channel's. By our own rule, the glass's valence edge passes over one filled level for every 20 anions, which in oxides usually puts it 0.2 to 0.7 eV under the highest, and with nitrogen can put it further. Its conduction edge passes over up to as many empty levels that are spread over fewer than ten atoms.", "run_times": ["r²SCAN and HSE06 on the channel's crystal in our DFT code (8 atoms): 41 s on 16 vCPUs (AMD EPYC).", "melt, quench and vibrations of the glass with PET-MAD, 6 runs (99 atoms): 1,771 to 2,598 s each on 4 vCPUs (AMD EPYC).", "r²SCAN relaxation of the glass in our DFT code, 6 runs (99 atoms): 144 to 706 s each on 16 vCPUs (AMD EPYC, Intel Xeon).", "levels of the glass in our DFT code, once with HSE06 and twice with dielectric-dependent PBE0, 6 runs (99 atoms): 232 to 446 s each on 16 vCPUs (AMD EPYC, Intel Xeon).", "melt and quench of the insulator on the channel with PET-MAD, 10 runs (227 atoms): 997 to 1,255 s each on 16 vCPUs (AMD EPYC).", "r²SCAN relaxation of the stack in our DFT code, 10 runs (227 atoms): 171 to 513 s each on 16 vCPUs (AMD EPYC, Intel Xeon)."]}